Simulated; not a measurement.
{"formula": "Zr6InSn", "space_group": "P-6m2", "property": "orbital make-up of the electronic states", "method": {"name": "r²SCAN, with Löwdin's projections of the states", "program": "our DFT code", "known_error": "In our tests on 61 crystals, our DFT code and VASP agreed within 0.05 eV on a centre and 1 point on a share nine times in ten, but another choice of orbitals often changes a share by 10 to 60% of itself, and typically moves a centre by 0.1 eV, or by 0.3 for an early metal's d and 0.7 for a metal's p."}, "notes": ["Our DFT code projects the states on free atoms' orbitals, made orthogonal by Löwdin's method, and our own script averages over energy, so counts and shares are approximate.", "A shell's centre is the mean energy of the middle 80% of its filled states, over all its element's atoms, and its marks are the means around their 10% and 90% points. Its count includes its share of the bonds, so a formally empty shell has one too.", "Energies are from the Fermi level, and states are counted down to −17 eV. A shell may have gaps between its marks, so its centre is a mean and needn't be a level. Weight in a distant band can pull a mark far out, and the centre too.", "Densities of states are of both spins, and are converged to about 5%, except beside narrow peaks and in dips. Those at the Fermi level are averaged over about 0.1 eV, so beside a steep edge they take in its tail.", "The rest of the states lies in shells that aren't named, such as most elements' outer s, or in no orbital, as between the atoms. Most metals' empty p shells aren't projected on, so their neighbours' counts and shares take in part of that weight.", "These states are calculated without spin–orbit coupling, which would split In 5p and Sn 5p."], "structure": {"cell": {"a": 6.312, "c": 5.188}, "sites": [["Zr", "3j", 0.4978, 0.5022, 0], ["Zr", "3k", 0.8347, 0.1653, 0.5], ["In", "1a", 0, 0, 0], ["Sn", "1d", "1/3", "2/3", 0.5]], "relaxed_in": "r²SCAN", "starting_structure": "a calculated one from the Alexandria database"}, "values": {"filled_shells": {"Zr 4d": {"electrons_per_atom": 3.1, "centre_eV": -1.52, "lower_mark_eV": -3.7, "upper_mark_eV": -0.4}, "In 5s": {"electrons_per_atom": 1.1, "centre_eV": -6.32, "lower_mark_eV": -6.7, "upper_mark_eV": -4.0}, "In 5p": {"electrons_per_atom": 2.4, "centre_eV": -2.41, "lower_mark_eV": -4.1, "upper_mark_eV": -0.9}, "Sn 5s": {"electrons_per_atom": 1.3, "centre_eV": -8.18, "lower_mark_eV": -8.6, "upper_mark_eV": -5.9}, "Sn 5p": {"electrons_per_atom": 3.0, "centre_eV": -3.01, "lower_mark_eV": -4.2, "upper_mark_eV": -1.4}}, "states_at_the_fermi_level_per_eV_per_atom": 0.55, "mean_states_per_eV_per_atom_in_ranges_from_the_fermi_level": {"−1.5 to 0 eV": 0.93, "−0.3 to 0 eV": 0.36, "0 to 0.3 eV": 0.89, "0 to 1.5 eV": 0.96}, "shares_at_the_fermi_level_percent": {"Zr 4d": 81, "In 5p": 6, "Sn 5p": 5, "Sn 5s": 1, "the rest": 7}, "states_at_the_fermi_level_per_eV_per_atom_of_its_element": {"Zr 4d": 0.59, "In 5s": 0.017, "In 5p": 0.27, "Sn 5s": 0.022, "Sn 5p": 0.23}}, "ground_state": {"method": "r²SCAN", "program": "our DFT code", "energy_above_hull_meV_per_atom": 23, "magnetic_order": "none"}, "notes_on_the_results": {"notes": ["Within 1.5 eV of the Fermi level the density of states, per eV and atom and averaged over about 0.1 eV, is highest (1.78) at −0.75 eV. It stays above half of that from −1.08 to −0.33 eV. Within 1.5 eV of the Fermi level it is lowest (0.34) at −0.15 eV."]}, "run_times": {"this_property": ["Our DFT code, r²SCAN single point with density of states (8 atoms, 7×7×7 k-mesh, 1,872-point k-mesh for the density of states): 68 s on 4 vCPUs (AMD EPYC)."]}}